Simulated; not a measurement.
{"material": "I4/mmm In(101) on P-3m1 Ag₂BaS₂(0001)", "family": "metals on semiconductors and insulators", "design": {"substrate": "Ag2BaS2", "film": "In", "fit": 1}, "method": "One abrupt interface between two stoichiometric slabs in vacuum, at 0 K, with the film strained to the substrate. Indices are on the axes of each space group's standard setting. Each crystal was relaxed beforehand in r²SCAN+rVV10 in VASP. The learned potential PET-MAD ranked its faces and endings, and with D3 chose the arrangement, and but for magnetic metals and some other magnets set the film's thinning and inner displacements and each slab's far face, which DFT holds as they are. r²SCAN+rVV10 in our DFT code (PAW, 480 eV, dipole correction) relaxed up to 6 Å on each side of the interface, and the same atoms of each slab alone, for up to three pairs of endings. The values are those of the pair with the highest work of separation less the cost of its two cuts, which is the potential's less what the bare slabs gain in DFT. Band edges are those of the unstrained bulk crystals in HSE06, plus any spin–orbit shift from r²SCAN in VASP, lined up by the atoms' potentials in each slab's middle, and followed to the interface along any field there.", "check_against_measurements": {"summary": "The barriers were compared with published measurements on 249 pairs, whatever face was measured and with a pair's two barriers related by its measured gap, and were 0.45 eV off for electrons and 0.53 for holes (root mean square), with the largest misses on wide gaps. Their differences between two substrates under one metal beat predicting none, though for electrons only narrowly without the gaps of over 5 eV, but those between two metals on one substrate didn't: they were 0.44 eV off against 0.38, though 70% of those measured at 0.2 eV or more had the right sign. The works were compared with those of 62 pairs, mostly from liquid drops on ceramics or glass and then raised by 28% (the median by which the solid metals' calculated surface energies exceed their liquids' measured surface tensions), and were 0.76 J/m² too high on average, most of all on nitrides, SiC and diamond, and their differences were worse than predicting none (1.04 against 0.54 J/m²). The dipole is unchecked. Where two metals' barriers were calculated to differ by 0.65 eV or more, the measured difference was typically a third of that, so a ranking of metals is the calculation's, and may not hold in real contacts. The 25 electron barriers that were calculated at 0.6 eV or less, with 1.5 eV or more for holes, were 0.5 eV too low on average. About a fifth of the library was added after this comparison: most of its magnets, ordered alloys and semimetals, every crystal of over 24 atoms, and those with Pr, Nd or a noble gas. Eleven electron barriers with those metals, seven of them Cr's, were then 0.77 eV off, or 0.43 without Cr on BN, which was 2.2 eV too low. Three more were stopped unfinished.", "properties": {"electron barrier": {"bar": "missed, with an error in a change of substrate of 0.63 eV, against a bar of 0.40 and 1.31 for predicting no change", "least_change_taken_as_resolved": "0.65 eV"}, "hole barrier": {"bar": "missed, with an error in a change of substrate of 0.80 eV, against a bar of 0.40 and 1.71 for predicting no change", "least_change_taken_as_resolved": "0.8 eV"}}, "failed": {"a barrier's change between two metals on one substrate": "an error of 0.44 eV, against a bar of 0.40 and 0.38 for predicting no change", "work of separation": "an error in a change of 1.04 J/m², against a bar of 0.45 and 0.54 for predicting no change"}}, "warnings": ["Nothing tests how far the two crystals would react in time, or whether this interface could be grown. Other faces, endings or oxygen contents can give very different values."], "caution": "Some of these results are doubtful; see the notes after them.", "substrate": {"formula": "Ag2BaS2", "space_group": "P-3m1", "face": "(0001)", "cells_in_the_ending": 1, "outer_planes_before_relaxing": "Ag, S at 0.9 Å, Ba at 2.7 Å", "on_the_relaxed_bare_face": "each element's outermost atom lies at a depth of 0.0 Å for Ag, 0.5 Å for S and 2.4 Å for Ba", "hse06_gap_eV": 1.99, "r2scan_rvv10_gap_without_spin_orbit_coupling_eV": 1.36, "spin_orbit_coupling_included": true, "bare_ionisation_energy_eV": 5.6, "bare_electron_affinity_eV": 3.61}, "film": {"formula": "In", "space_group": "I4/mmm", "face": "(101)", "cells_in_the_ending": 1, "outer_planes_before_relaxing": "In, In at 2.7 Å", "note": "The lattice lengths are the unstrained crystal's, and the bare levels the strained film's.", "bare_work_function_eV": 3.99}, "fit": "7 cells of In(101) on 4 of Ag₂BaS₂(0001), with [12-1] along [11-20], in 65.6 Å² and 115 atoms; the film is strained by −0.5% and −1.1% in the plane and +1.5% along its normal", "values": {"electron_barrier_eV": 0.5, "hole_barrier_eV": 1.49, "work_of_separation_J_per_m2": 0.94, "shortest_distance_across_A": 2.81, "interface_dipole_eV": -0.12}, "standard_errors": {}, "definitions": {"electron_barrier_eV": "The substrate's conduction edge less the Fermi level.", "hole_barrier_eV": "The Fermi level less the substrate's valence edge.", "work_of_separation_J_per_m2": "The energy to part the interface into two relaxed slabs, with the film still strained.", "shortest_distance_across_A": "The shortest distance between an atom of the substrate and one of the film.", "interface_dipole_eV": "How far joining raises the film's levels against the substrate's, from where a common vacuum level puts them."}, "search": ["the learned potential PET-MAD, with D3's dispersion, relaxed 32 placings, and has a work of separation of 0.91 J/m² for this one", "Ag₂BaS₂ ends, before relaxing and in one cell of its face, in Ag, S at 0.9 Å, Ba at 2.7 Å"], "other_endings": [], "bonding": "shortest distance across 2.81 Å (In–Ag, the film's atom first); contacts within 1.17 times their covalent radii and 0.7 Å of both atoms' shortest: In–Ag 19.8 per nm² at 2.81–3.07 Å", "structure": {"cell_A": [[8.705, 0.0, 0.0], [-4.353, 7.539, 0.0], [0.0, 0.0, 53.76]], "symbols": "Ag S Ba S Ag Ag S Ba S Ag Ag S Ba S Ag Ag S Ba S Ag Ag S Ba S Ag Ag S Ba S Ag Ag S Ba S Ag Ag S Ba S Ag Ag S Ba S Ag Ag S Ba S Ag Ag S Ba S Ag Ag S Ba S Ag Ag S Ba S Ag Ag S Ba S Ag Ag S Ba S Ag Ag S Ba S Ag In In In In In In In In In In In In In In In In In In In In In In In In In In In In In In In In In In In", "substrate_atoms": 80, "positions_from_the_learned_potential_A": [[2.18, 1.26, 6.91], [0.0, 2.51, 7.39], [0.0, 0.0, 9.32], [2.18, 1.26, 11.16], [0.0, 2.51, 12.04], [2.18, 1.26, 13.82], [0.0, 2.51, 14.69], [0.0, 0.0, 16.54], [2.18, 1.26, 18.38], [0.0, 2.51, 19.25], [2.18, 1.26, 21.03], [0.0, 2.51, 21.89], [0.0, 0.0, 23.74], [2.18, 1.26, 25.58], [0.0, 2.51, 26.45], [2.18, 1.26, 28.23], [0.0, 2.5, 29.12], [4.35, 7.53, 30.99], [2.18, 1.26, 32.82], [-0.01, 2.71, 34.0], [0.0, 5.02, 6.91], [-2.17, 6.28, 7.39], [-2.17, 3.77, 9.32], [0.0, 5.02, 11.16], [-2.18, 6.28, 12.04], [0.0, 5.03, 13.82], [-2.18, 6.28, 14.69], [6.53, 3.77, 16.54], [0.0, 5.03, 18.38], [-2.18, 6.28, 19.25], [0.0, 5.03, 21.03], [-2.18, 6.28, 21.89], [6.53, 3.77, 23.74], [0.0, 5.03, 25.58], [-2.18, 6.28, 26.45], [0.0, 5.03, 28.23], [-2.18, 6.28, 29.12], [6.52, 3.77, 30.94], [-0.01, 5.03, 32.74], [-2.08, 6.14, 33.99], [6.53, 1.26, 6.91], [4.35, 2.51, 7.39], [4.35, 0.0, 9.32], [6.53, 1.26, 11.16], [4.35, 2.51, 12.04], [6.53, 1.26, 13.82], [4.35, 2.51, 14.69], [4.35, 0.0, 16.54], [6.53, 1.26, 18.38], [4.35, 2.51, 19.25], [6.53, 1.26, 21.03], [4.35, 2.51, 21.89], [4.35, 0.0, 23.74], [6.53, 1.26, 25.58], [4.35, 2.51, 26.45], [6.53, 1.26, 28.23], [4.35, 2.51, 29.11], [4.35, 0.0, 30.94], [6.53, 1.26, 32.82], [4.35, 2.51, 33.63], [4.35, 5.02, 6.91], [2.18, 6.28, 7.39], [2.18, 3.77, 9.32], [4.36, 5.02, 11.16], [2.18, 6.28, 12.04], [4.35, 5.03, 13.82], [2.18, 6.28, 14.69], [2.18, 3.77, 16.54], [4.35, 5.03, 18.38], [2.18, 6.28, 19.25], [4.35, 5.03, 21.03], [2.18, 6.28, 21.89], [2.18, 3.77, 23.74], [4.35, 5.03, 25.58], [2.18, 6.28, 26.45], [4.35, 5.03, 28.23], [2.18, 6.29, 29.12], [2.18, 3.77, 30.95], [4.35, 5.03, 32.83], [1.99, 6.26, 33.99], [5.55, 1.18, 46.85], [7.42, 1.52, 44.12], [6.19, 2.94, 41.44], [5.63, 1.06, 38.8], [-0.02, 6.9, 36.02], [4.92, 4.41, 46.85], [-1.91, 4.75, 44.12], [-3.14, 6.18, 41.44], [4.93, 4.44, 38.8], [4.31, 2.55, 36.43], [-0.05, 0.1, 46.85], [1.82, 0.44, 44.12], [0.59, 1.87, 41.44], [8.66, 0.04, 38.53], [4.28, 5.71, 35.72], [-0.67, 3.33, 46.85], [1.2, 3.67, 44.12], [-0.03, 5.1, 41.44], [-0.65, 3.24, 38.79], [7.06, 1.0, 35.72], [-1.29, 6.56, 46.85], [0.58, 6.9, 44.12], [3.7, 0.79, 41.44], [-1.32, 6.51, 38.77], [-1.65, 4.14, 36.06], [2.44, 2.25, 46.85], [4.31, 2.6, 44.12], [3.08, 4.02, 41.44], [2.36, 2.15, 38.79], [1.63, 0.94, 35.65], [1.82, 5.48, 46.85], [3.69, 5.83, 44.12], [2.46, 7.25, 41.44], [1.83, 5.44, 38.77], [1.56, 4.12, 36.02]], "relaxed_positions_A": [[2.18, 1.26, 6.91], [0.0, 2.51, 7.39], [0.0, 0.0, 9.32], [2.18, 1.26, 11.16], [0.0, 2.51, 12.04], [2.18, 1.26, 13.82], [0.0, 2.51, 14.69], [0.0, 0.0, 16.54], [2.18, 1.26, 18.38], [0.0, 2.51, 19.25], [2.18, 1.26, 21.03], [0.0, 2.51, 21.89], [0.0, 0.0, 23.74], [2.18, 1.26, 25.58], [0.0, 2.51, 26.45], [2.18, 1.26, 28.23], [0.0, 2.5, 29.1], [4.36, 7.53, 30.97], [2.18, 1.24, 32.81], [0.08, 2.67, 33.97], [0.0, 5.02, 6.91], [-2.17, 6.28, 7.39], [-2.17, 3.77, 9.32], [0.0, 5.02, 11.16], [-2.18, 6.28, 12.04], [0.0, 5.03, 13.82], [-2.18, 6.28, 14.69], [6.53, 3.77, 16.54], [0.0, 5.03, 18.38], [-2.18, 6.28, 19.25], [0.0, 5.03, 21.03], [-2.18, 6.28, 21.89], [6.53, 3.77, 23.74], [0.0, 5.03, 25.58], [-2.18, 6.28, 26.45], [0.0, 5.03, 28.23], [-2.18, 6.28, 29.1], [6.53, 3.76, 30.94], [0.01, 5.02, 32.75], [-2.08, 6.12, 33.97], [6.53, 1.26, 6.91], [4.35, 2.51, 7.39], [4.35, 0.0, 9.32], [6.53, 1.26, 11.16], [4.35, 2.51, 12.04], [6.53, 1.26, 13.82], [4.35, 2.51, 14.69], [4.35, 0.0, 16.54], [6.53, 1.26, 18.38], [4.35, 2.51, 19.25], [6.53, 1.26, 21.03], [4.35, 2.51, 21.89], [4.35, 0.0, 23.74], [6.53, 1.26, 25.58], [4.35, 2.51, 26.45], [6.53, 1.26, 28.23], [4.36, 2.51, 29.1], [4.36, -0.01, 30.94], [6.55, 1.25, 32.82], [4.35, 2.5, 33.55], [4.35, 5.02, 6.91], [2.18, 6.28, 7.39], [2.18, 3.77, 9.32], [4.36, 5.02, 11.16], [2.18, 6.28, 12.04], [4.35, 5.03, 13.82], [2.18, 6.28, 14.69], [2.18, 3.77, 16.54], [4.35, 5.03, 18.38], [2.18, 6.28, 19.25], [4.35, 5.03, 21.03], [2.18, 6.28, 21.89], [2.18, 3.77, 23.74], [4.35, 5.03, 25.58], [2.18, 6.28, 26.45], [4.35, 5.03, 28.23], [2.18, 6.28, 29.1], [2.18, 3.76, 30.93], [4.35, 5.02, 32.81], [2.06, 6.21, 33.95], [5.28, 1.31, 46.81], [7.16, 1.65, 44.08], [5.93, 3.08, 41.4], [5.59, 1.09, 38.76], [0.07, 6.81, 36.05], [4.66, 4.54, 46.81], [-2.17, 4.88, 44.08], [-3.4, 6.31, 41.4], [4.87, 4.52, 38.78], [4.42, 2.5, 36.36], [-0.31, 0.23, 46.81], [1.56, 0.57, 44.08], [0.33, 2.0, 41.4], [8.6, 0.12, 38.52], [4.32, 5.69, 35.77], [-0.94, 3.46, 46.81], [0.94, 3.81, 44.08], [-0.29, 5.23, 41.4], [-0.73, 3.32, 38.81], [7.09, 0.96, 35.68], [-1.56, 6.69, 46.81], [0.32, 7.04, 44.08], [3.44, 0.92, 41.4], [-1.4, 6.59, 38.77], [-1.55, 4.11, 36.02], [2.17, 2.39, 46.81], [4.05, 2.73, 44.08], [2.82, 4.15, 41.4], [2.32, 2.24, 38.72], [1.69, 0.89, 35.71], [1.55, 5.62, 46.81], [3.42, 5.96, 44.08], [2.19, 7.39, 41.4], [1.77, 5.48, 38.73], [1.67, 4.04, 36.01]], "largest_force_eV_per_A": 0.035}, "notes_on_the_results": {"known_limit": "Against measurements of liquid metals on crystals with a gap, this method's works of separation did worse than predicting no change. They are those of ideal, clean faces, and can be many times the measured ones, above all on diamond, SiC and nitrides. ", "warnings": ["The calculated cell of In differs in shape from its measured one by over 5%, so the fit and the strains may not be the real crystal's."]}, "run_times": ["structure search with the learned potential PET-MAD and D3 (115 atoms): 136 s on 16 vCPUs (AMD EPYC).", "r²SCAN+rVV10 potentials and edges of a bulk crystal in our DFT code (5 atoms): 6 s on 16 vCPUs (AMD EPYC).", "HSE06 band edges of a bulk crystal in our DFT code (5 atoms): 7 s on 16 vCPUs (AMD EPYC).", "r²SCAN+rVV10 relaxation of a slab in our DFT code, 3 runs (35 to 115 atoms): 24 to 255 s each on 16 vCPUs (AMD EPYC).", "r²SCAN+rVV10 single point of a slab in our DFT code, 3 runs (35 to 115 atoms): 31 to 327 s each on 16 vCPUs (AMD EPYC)."]}